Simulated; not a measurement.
{"formula": "CuAlSe2", "space_group": "I-42d", "property": "an insulator's quasiparticle gap, with spin–orbit coupling", "method": {"name": "G₀W₀ with spin–orbit coupling, starting from the crystal as relaxed in r²SCAN", "program": "dft", "run_in": "G₀W₀ with spin–orbit coupling", "as_run": ["G₀W₀ from r²SCAN, by the DFT code, on the structure that r²SCAN relaxed in the DFT code, with the screening's full dependence on frequency and without phonons. Each band edge is then moved as spin–orbit coupling moves it in r²SCAN."], "by_quantity": ["band gap, least direct gap: G₀W₀ from r²SCAN, plus r²SCAN's shift by spin–orbit coupling"], "in_general": "One step of many-body perturbation theory corrects the band edges, usually r²SCAN's. With elements beyond Ni, each then moves as spin–orbit coupling moves it in r²SCAN. Excitons and phonons are left out. On 23 heavy-atom crystals it missed measured gaps by 0.2 eV on average and 0.9 at worst, mostly too wide. Beyond those, CsF's was 0.8 too narrow. Those tests extrapolated the basis, where this calculation takes the DFT code's correction for it, and their errors needn't hold where compact d or f levels form a band edge. The DFT code calculates the quasiparticle levels, and r²SCAN's with and without the coupling. Our own scripts extrapolate the first in k-points, apply the DFT code's correction for the incomplete basis, interpolate them onto the crystal's denser bands, and add the coupling's effect.", "caveats": ["No parameter was fitted to measurement, but r²SCAN is G₀W₀'s usual start here because it came nearest to measured gaps in tests, which may have included this crystal."]}, "notes": ["G₀W₀ from r²SCAN, by the DFT code, on the structure that r²SCAN relaxed in the DFT code, with the screening's full dependence on frequency and without phonons. Each band edge is then moved as spin–orbit coupling moves it in r²SCAN."], "caution": "Some of these results are doubtful; see the notes after them.", "values": {"band_gap_by_G₀W₀_plus_r²SCAN's_shift_by_spin–orbit_coupling_in_eV": 2.42, "least_direct_gap_by_G₀W₀_plus_r²SCAN's_shift_by_spin–orbit_coupling_in_eV": 2.42, "excess_of_the_least_direct_gap_over_the_band_gap_by_G₀W₀_plus_r²SCAN's_shift_by_spin–orbit_coupling_in_eV": 0}, "structure": {"cell": {"a": 5.595, "c": 11.049}, "sites": [["Cu", "4a", 0, 0, 0], ["Al", "4b", 0, 0, 0.5], ["Se", "8d", 0.2526, 0.25, 0.125]], "relaxed_in": "r²SCAN", "starting_structure": "a measured one from the Crystallography Open Database"}, "notes_on_the_results": {"notes": ["Band gap in G₀W₀, with spin–orbit coupling: 2.42 eV, direct, at Γ. Without the coupling the band gap is 2.44 eV. The steps and the error that follow are of that gap.", "In r²SCAN, G₀W₀'s two edge states lie 1.50 eV apart. With bare exact exchange in place of r²SCAN's exchange and correlation they would lie 10.7 eV apart, so screening takes back 8.3 eV. The quasiparticles' weights Z are 0.72 at the top and 0.80 at the bottom.", "Convergence: 75 k-points, with the screening and the empty bands cut off at 100 eV, give an unconverged 1.99 eV between the final edge states. Extrapolating the mesh, from 32 and 75 points, changes that by +0.01 eV. The DFT code's own correction for the incomplete basis, taken from two further runs on that finer mesh, one without it and one with it and with the program's own choice of bands and screening cutoff, changes those states' separation by +0.44 eV. The numerical error is about ±0.25 eV, mostly from the basis. That error's share from the basis isn't measured for this crystal, but is taken as 40% of the correction, and at least 0.25 eV.", "The compact d levels of Cu converge very slowly with the basis in GW, so where they form a band edge, the gap rests on the DFT code's correction for that basis, and may be off by a few tenths of an eV."], "on_the_method": {"caveats": ["The compact d levels of Cu converge very slowly with the basis in GW, so where they form a band edge, the gap rests on the DFT code's correction for that basis, and may be off by a few tenths of an eV.", "The numerical error is about ±0.25 eV, mostly from the basis. That error's share from the basis isn't measured for this crystal, but is taken as 40% of the correction, and at least 0.25 eV."], "uncertainty_of_the_calculation": {"band gap": "0.25 eV"}}}, "run_times": {"this_calculation": ["G₀W₀@r²SCAN quasiparticle energies with their ground state (8 atoms, 32 k-points, 447 bands, 100 eV screening cutoff): 30 s on 4 vCPUs (Intel Xeon).", "G₀W₀@r²SCAN quasiparticle energies with their ground state (8 atoms, 75 k-points, 447 bands, 100 eV screening cutoff): 16 s on 16 vCPUs (AMD EPYC).", "G₀W₀@r²SCAN quasiparticle energies without the basis correction, with their ground state (8 atoms, 75 k-points, 447 bands, 100 eV screening cutoff): 53 s on 4 vCPUs (Intel Xeon).", "G₀W₀@r²SCAN quasiparticle energies with the basis correction, with their ground state (8 atoms, 75 k-points, 291 bands, 100 eV screening cutoff): 43 s on 4 vCPUs (Intel Xeon).", "r²SCAN single point with band energies, 2 runs (8 atoms, 75 k-points): 5 s (bands at 1 k-point) and 6 s (bands at 15 k-points) on 4 vCPUs (AMD EPYC).", "r²SCAN+SOC single point with band energies (8 atoms, 75 k-points, with a search for the band edges over many further k-points): 10 s on 16 vCPUs (AMD EPYC).", "Together these used 16 vCPU-minutes."]}}